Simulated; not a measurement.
{"formula": "Ag2HgSnTe2Se2", "space_group": "C2", "property": "band gap", "method": {"name": "HSE06, without phonons or spin–orbit coupling, but for the values that name the coupling", "program": "dft", "known_error": "In our tests on 80 compounds of Cu or Ag, HSE06 missed the measured gap by 0.35 eV on average, and was usually too narrow."}, "notes": ["The change that spin–orbit coupling makes to the gap is from HSE06 made self-consistent with it."], "caution": "Some of these results are doubtful; see the notes after them.", "structure": {"cell": {"a": 13.925, "b": 6.21, "c": 6.183, "beta": 115.49}, "sites": [["Ag", "4c", 0.2481, 0, 0.2864], ["Hg", "2a", 0, 0.5553, 0], ["Sn", "2b", 0, 0.0563, 0.5], ["Te", "4c", 0.1365, 0.7861, 0.8611], ["Se", "4c", 0.1193, 0.272, 0.3586]], "relaxed_in": "r²SCAN+rVV10", "starting_structure": "a calculated one from the Open Quantum Materials Database"}, "values": {"band_gap_eV": 0.45, "gap_type": "direct", "valence_top_at": "Γ", "conduction_bottom_at": "Γ", "least_direct_gap_eV": 0.45, "band_gap_with_spin_orbit_eV": 0.28, "least_direct_gap_with_spin_orbit_eV": 0.28}, "ground_state": {"method": "r²SCAN+rVV10", "program": "dft", "energy_above_hull_meV_per_atom": 39, "band_gap_eV": 0.12, "band_gap_with_spin_orbit_eV": 0.0, "magnetic_order": "none"}, "notes_on_the_results": {"notes": ["In so narrow a gap the coupling may have inverted the bands, which this calculation doesn't check."]}, "run_times": {"this_property": ["HSE06 single point with band energies, 6 runs (8 atoms): from 60 s (42 k-points, bands at 1 k-point) to 6.2 min (60 k-points, bands at 5 k-points) on 16 vCPUs (Intel Xeon), summing to 18 min.", "HSE06 single point, 3 runs (8 atoms): from 35 s (30 k-points) to 76 s (60 k-points) on 16 vCPUs (Intel Xeon), summing to 3.0 min.", "HSE06+SOC single point with band energies, 5 runs (8 atoms, 42 k-points): from 7.4 min (bands at 1 k-point) to 15 min (bands at 10 k-points) on 32 vCPUs, summing to 52 min.", "Together these used 33 vCPU-hours."]}}